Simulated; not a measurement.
{"formula": "NbMn2", "space_group": "P6_3/mmc", "property": "dilute substitutional solute", "of": {"solute": "Au"}, "method": {"name": "r²SCAN supercell, relaxed in a fixed cell and corrected for its strain", "program": "dft", "known_error": "In pure non-magnetic metals, plain r²SCAN missed 22 measured heats of solution by 0.13 eV on average and up to 0.5, 32 changes of volume by 0.6 Å³ and up to 3.8, with transition metals' the worst, and 18 bindings with a vacancy by 0.07 eV and up to 0.2, and all three heats at saturation were 0.3 to 0.7 eV too high; no compound was checked; no magnet was checked in this functional."}, "notes": ["One atom of Au took the place of one of Mn or Nb in an antiferromagnetic supercell of 48 atoms that repeats every 9.5 Å, and the atoms were relaxed in the fixed cell. Each of four unlike sites was calculated.", "An element's sites are numbered in the order in which the structure lists them.", "The remaining notes are on the crystal's structure and ground state.", "A non-collinear magnetic order, of which none was calculated, may be lower.", "r²SCAN can give a metal moments that are too large, or that the real one lacks, and can choose the wrong order."], "caution": "The crystal's structure or ground state is in some doubt; see the notes after the results.", "structure": {"cell": {"a": 5.028, "c": 8.046}, "sites": [["Nb", "4f", "1/3", "2/3", 0.069], ["Mn", "2a", 0, 0, 0], ["Mn", "6h", 0.8282, 0.6564, 0.25]], "relaxed_in": "r²SCAN", "starting_structure": "a calculated one from the Materials Project"}, "values": {"replaces": "Mn", "site": ["Mn", "6h", 0.8282, 0.6564, 0.25], "heat_of_solution_from_its_element_eV": -0.05, "chemical_potential_of_the_replaced_atom_for_that_heat_from_its_element_eV": -0.08, "heat_of_solution_at_saturation_eV": 0.82, "change_of_volume_Å3_per_solute_atom": 6.6}, "ground_state": {"method": "r²SCAN", "program": "dft", "energy_above_hull_meV_per_atom": 0, "magnetic_order": "antiferromagnetic"}, "notes_on_the_results": {"notes": ["Its heat of solution on Mn2 is −0.05 eV, counted from fcc Au (space group Fm-3m), so dissolving it gives off heat. That is for the growth of the host that favours the solute most, with a chemical potential, counted from the element at 0 K, of −0.08 eV for Mn, in equilibrium with elemental Nb. The heat would be 0.02 eV on Mn2, 0.03 eV on Mn1 and 0.07 eV on Nb, in the growth that favours each. So those differences needn't be site preferences. The Au prefers the site of Mn2 to that of Nb by 0.28 eV where the host is grown poorest in Mn, and the site of Mn2 to that of Nb by 0.03 eV where it is poorest in Nb. At saturation the heat on Mn2 is 0.82 eV, with chemical potentials, counted from the elements at 0 K, of −0.87 eV for Au and −0.08 eV for Mn, in equilibrium with elemental Nb and solid Mn₂Au from the Materials Project. The higher the heat at saturation, the less dissolves.", "With the Au on Mn2, relaxing moves the nearest atoms: 6 Mn by 0.06 Å outwards on average; 2 Nb by 0.06 Å outwards. The Au ends 0.03 Å off the site, and as nearest neighbours has 6 Mn at 2.51 to 2.62 Å and 6 Nb at 2.91 to 2.95 Å. By the cell's stress and the host's bulk modulus, each atom of Au would swell the crystal by 6.6 Å³, or 45% of a mean atom's volume. For the fixed cell's strain, 0.01 eV has been taken off its energy there. The Au itself has next to no moment. The cell has a net moment of 3.06 μB.", "On Mn2 the Au would change the volume by +7.9 Å³, has next to no moment, and has 6 Mn at 2.51 to 2.62 Å and 6 Nb at 2.96 Å. On Mn1 it would change the volume by +6.7 Å³, has a moment of 0.14 μB, and has 6 Mn at 2.59 Å and 6 Nb at 2.95 to 3.00 Å. On Nb it would change the volume by +0.8 Å³, has next to no moment, and has 12 Mn at 2.86 to 3.02 Å and 4 Nb at 2.96 to 3.11 Å.", "No site between the atoms was calculated. Each cell was relaxed again after the Au had been pushed 0.3 Å off its place, so that no symmetry could hold it. That gained no more than 0.02 eV. A lower form may still have been missed. Zero-point motion and the entropy of vibrations are left out.", "The remaining notes are on the crystal's structure and ground state.", "In its magnetic order, a distortion strains the crystal by up to 1.3% and shifts atoms by up to 0.08 Å, which is averaged out in the structure that is given."]}, "run_times": {"this_property": ["Choice of a supercell: 2 s on 16 vCPUs (AMD EPYC).", "r²SCAN single point, 7 runs (spin-polarised): from 49 s (24 atoms, 432 k-points) to 4.8 min (48 atoms, 6×6×6 k-mesh) on 16 vCPUs (AMD EPYC), summing to 19 min.", "r²SCAN relaxation in a fixed cell, 12 runs (48 atoms, 3×3×3 k-mesh, spin-polarised): from 44 s (4 steps) to 3.0 min (7 steps) on 16 vCPUs (AMD EPYC), summing to 23 min.", "Together these used 11 vCPU-hours.", "Its runs, timed or not, include those on the perfect crystal, but not any shared ones behind its elements' energies and its competing phases."]}}